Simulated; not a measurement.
{"material": "amorphous Al₁O₁.₀₉N₀.₂₇ on monolayer MoSe₂", "family": "amorphous insulators on monolayer channels", "design": {"channel": "MoSe2", "host": "Al", "guest": null, "share": 0.3, "nitrogen": 0.2}, "what": "one periodic stack of amorphous Al₁O₁.₀₉N₀.₂₇ and monolayer MoSe₂, with two interfaces", "formula": "Al64Mo12H8N18O73Se24", "method": "A stack is periodic, with one perfect trigonal prismatic sheet of 12 formula units between the two faces of a film of the insulator. The film was melted and quenched alone by the learned potential PET-MAD, with every mass set to 25 u, and four hydrogens on each face, which extra anions balance (two H₂O in an oxide). Restraints kept it within 21 Å, the anions apart, and each hydrogen on an anion near its face. That potential, with D3's dispersion, laid the sheet on the film and set the stack's height. Then r²SCAN+rVV10 relaxed its atoms for up to about eight steps at Γ, and r²SCAN at one other k-point lined up the sheet and the film's middle by the potentials at their atoms. The insulator's edges are medians over 6 cells of the glass alone, which PET-MAD quenched and r²SCAN relaxed. They are from PBE0 with 1/ε∞ of exact exchange, in one snapshot of PET-MAD's zero-point and 300 K vibrations. The sheet is cut from the 2H crystal, as r²SCAN+rVV10 relaxes that. Its edges are the free sheet's in HSE06, each moved as spin–orbit coupling moves r²SCAN's. The code is our DFT code, but for the crystal, the spin–orbit shifts and the glass's ε∞, which are VASP's.", "check_against_measurements": {"summary": "This method failed its check, against 20 barriers for holes by photoemission on MoS₂ and WS₂ of one or more layers. A change of insulator was 1.31 eV off (root mean square), where 0.5 was allowed and predicting no change gives 1.28. The values were 1.0 eV off, and the worst, one each of TiO₂ and ZnO, 2.5 eV. Three changes of channel on silica were 0.95 eV off, against 0.57. Six conduction edges by internal photoemission were from 0.4 eV too low to 1.4 eV too high. These figures are from before hydrogen was tethered to the anions in the melt. The channel's gap, which the barrier for electrons subtracts, is unchecked, as are the density, the permittivity and the bonds.", "properties": {}}, "caveats": ["The barriers rest on the dipoles of the film's faces, which the potential and the assumed amount of hydrogen set, and the standard errors leave that out. The potential feels no long-range field, and nothing keeps a film unpolarised. So a stack's barriers are for the film's middle, between faces whose own can differ by 2 eV. An insulator that is grown on a sheet may meet it quite differently, and its screening of the sheet's gap isn't included.", "A stack has a gap if r²SCAN gives it over 0.3 eV at its one k-point. The others are averaged in, and the mean is unsound if they are the majority.", "By our own rule, a cell is partly crystallised if its cations' strongest Bragg peak is over half a perfect crystal's. Glassy ones have 0.15 to 0.4 of it, and some lie between.", "The hybrid's gaps of these glasses can miss those of real films by about 2 eV either way. Silica's is 9.9 eV against a measured 8.9 (Afanas'ev and Stesmans, 2000).", "The quick quench leaves defects in some films, such as molecules of water, or silicon with under four anions."], "this_stack": {"electron_barrier_ev": 2.213, "hole_barrier_ev": 1.916, "r2scan_gap_at_one_k_point_ev": 1.436}, "mean_of_all_stacks": {"electron_barrier_ev": 1.504, "hole_barrier_ev": 2.623, "percent_with_a_gap": 100.0}, "partly_crystallised": false, "strongest_bragg_peak_of_the_cations": 0.219, "closest_pair_across_without_hydrogen": {"atoms": "Se–O", "angstrom": 2.97}, "hydrogens_on_no_anion": 0, "oxygens_with_two_or_more_hydrogens": 0, "quench_ps": 14.7, "structure_from_learned_potential": {"lattice_angstrom": [[11.46, 0.0, 0.0], [-5.73, 9.924, 0.0], [0.0, 0.0, 26.366]], "sites_fractional": [["Mo", 0.1361, 0.6546, 0.0561], ["Se", 0.8034, 0.3216, 0.9931], ["Se", 0.8042, 0.3213, 0.1188], ["Mo", 0.303, 0.9879, 0.0557], ["Se", 0.9699, 0.6542, 0.9931], ["Se", 0.9701, 0.6551, 0.119], ["Mo", 0.1352, 0.1533, 0.0558], ["Se", 0.8026, 0.8195, 0.9928], ["Se", 0.8031, 0.8215, 0.1184], ["Mo", 0.304, 0.4908, 0.0568], ["Se", 0.9702, 0.1542, 0.9924], ["Se", 0.9675, 0.1519, 0.117], ["Mo", 0.47, 0.8212, 0.0557], ["Se", 0.138, 0.489, 0.993], ["Se", 0.1351, 0.4874, 0.1185], ["Mo", 0.4709, 0.3216, 0.0568], ["Se", 0.1364, 0.9876, 0.9927], ["Se", 0.1356, 0.9878, 0.1181], ["Mo", 0.6362, 0.6545, 0.0562], ["Se", 0.3022, 0.3234, 0.9955], ["Se", 0.3023, 0.321, 0.1189], ["Mo", 0.802, 0.9865, 0.0549], ["Se", 0.47, 0.6547, 0.9932], ["Se", 0.4705, 0.6563, 0.1193], ["Mo", 0.6374, 0.1543, 0.0562], ["Se", 0.3029, 0.8211, 0.993], ["Se", 0.3034, 0.8221, 0.1181], ["Mo", 0.8038, 0.4885, 0.0562], ["Se", 0.471, 0.1541, 0.9943], ["Se", 0.47, 0.1539, 0.1189], ["Mo", 0.9695, 0.8203, 0.0558], ["Se", 0.6363, 0.4876, 0.9936], ["Se", 0.6373, 0.4887, 0.1194], ["Mo", 0.9701, 0.321, 0.0553], ["Se", 0.6358, 0.9878, 0.9927], ["Se", 0.6366, 0.9871, 0.1183], ["O", 0.5725, 0.4104, 0.7344], ["N", 0.1923, 0.716, 0.4101], ["Al", 0.1535, 0.7138, 0.7339], ["O", 0.6134, 0.6381, 0.4818], ["O", 0.426, 0.2817, 0.8985], ["O", 0.717, 0.454, 0.2593], ["Al", 0.5152, 0.4536, 0.5936], ["Al", 0.4715, 0.9638, 0.7182], ["Al", 0.3178, 0.1983, 0.8419], ["O", 0.865, 0.0018, 0.3931], ["Al", 0.293, 0.7693, 0.6359], ["Al", 0.4731, 0.2325, 0.7506], ["N", 0.9028, 0.606, 0.3385], ["O", 0.2279, 0.0298, 0.8382], ["N", 0.5973, 0.3843, 0.5438], ["Al", 0.7114, 0.2793, 0.5408], ["Al", 0.8653, 0.0211, 0.4613], ["N", 0.0561, 0.7652, 0.7799], ["O", 0.0202, 0.5217, 0.8414], ["O", 0.302, 0.8885, 0.5841], ["Al", 0.9252, 0.2731, 0.6207], ["Al", 0.0654, 0.9175, 0.4474], ["Al", 0.2695, 0.5136, 0.6371], ["O", 0.3163, 0.8982, 0.7528], ["N", 0.095, 0.1235, 0.6652], ["O", 0.1077, 0.6074, 0.5052], ["N", 0.0276, 0.8936, 0.5867], ["O", 0.3463, 0.6201, 0.3233], ["O", 0.8642, 0.3122, 0.2813], ["N", 0.6788, 0.9331, 0.4653], ["N", 0.1081, 0.9569, 0.3738], ["O", 0.6405, 0.5422, 0.6406], ["O", 0.4188, 0.4703, 0.3975], ["Al", 0.9001, 0.1831, 0.2606], ["O", 0.4162, 0.6638, 0.4876], ["Al", 0.5994, 0.7915, 0.5103], ["O", 0.8053, 0.768, 0.2819], ["Al", 0.0881, 0.5331, 0.4351], ["O", 0.323, 0.6566, 0.6805], ["N", 0.4406, 0.2876, 0.6321], ["O", 0.0838, 0.4215, 0.6287], ["Al", 0.2739, 0.3618, 0.7496], ["Al", 0.49, 0.6176, 0.4378], ["Al", 0.3821, 0.4962, 0.8354], ["Al", 0.9931, 0.6659, 0.4847], ["Al", 0.5983, 0.9977, 0.2814], ["O", 0.8452, 0.0, 0.7349], ["O", 0.1419, 0.174, 0.5517], ["O", 0.995, 0.6079, 0.6065], ["Al", 0.2457, 0.3584, 0.4225], ["Al", 0.2683, 0.1233, 0.39], ["Al", 0.7363, 0.6863, 0.6774], ["O", 0.6656, 0.7895, 0.6608], ["O", 0.6019, 0.5356, 0.3326], ["O", 0.2388, 0.648, 0.7739], ["Al", 0.5077, 0.6248, 0.3337], ["N", 0.2501, 0.6641, 0.224], ["O", 0.2769, 0.3194, 0.8223], ["Al", 0.4829, 0.9598, 0.585], ["Al", 0.2633, 0.1984, 0.5077], ["O", 0.9202, 0.5074, 0.4435], ["O", 0.9495, 0.7369, 0.425], ["Al", 0.9904, 0.3734, 0.7319], ["Al", 0.6732, 0.5251, 0.4959], ["O", 0.1443, 0.4179, 0.5383], ["Al", 0.9109, 0.536, 0.6656], ["Al", 0.8605, 0.4525, 0.8169], ["O", 0.8406, 0.3316, 0.7704], ["Al", 0.475, 0.2159, 0.5761], ["O", 0.8714, 0.343, 0.5699], ["Al", 0.5894, 0.5514, 0.7725], ["Al", 0.0389, 0.0672, 0.6027], ["O", 0.2099, 0.0973, 0.4546], ["O", 0.2192, 0.9336, 0.233], ["O", 0.9838, 0.1069, 0.2999], ["O", 0.3176, 0.2263, 0.7341], ["N", 0.4507, 0.2225, 0.3789], ["Al", 0.7206, 0.8542, 0.2752], ["O", 0.8443, 0.6444, 0.5171], ["O", 0.1974, 0.4713, 0.4359], ["Al", 0.1948, 0.6143, 0.8396], ["O", 0.4387, 0.8729, 0.2638], ["O", 0.5535, 0.5131, 0.8411], ["Al", 0.9769, 0.1419, 0.7081], ["Al", 0.0304, 0.7734, 0.635], ["Al", 0.5764, 0.7365, 0.6034], ["O", 0.5433, 0.8492, 0.5674], ["O", 0.5521, 0.7058, 0.2691], ["Al", 0.0727, 0.7723, 0.3632], ["Al", 0.8794, 0.6982, 0.7553], ["Al", 0.2158, 0.6442, 0.3506], ["O", 0.0412, 0.259, 0.2232], ["O", 0.5646, 0.7347, 0.3879], ["O", 0.326, 0.1118, 0.5438], ["O", 0.7322, 0.3852, 0.8703], ["O", 0.7334, 0.3382, 0.3535], ["Al", 0.3202, 0.514, 0.5263], ["Al", 0.0379, 0.2431, 0.5329], ["O", 0.4252, 0.9273, 0.4881], ["O", 0.0917, 0.3019, 0.7472], ["N", 0.4305, 0.5525, 0.5862], ["Al", 0.2635, 0.8002, 0.4715], ["Al", 0.2219, 0.8976, 0.8067], ["O", 0.1825, 0.7588, 0.314], ["O", 0.9313, 0.1426, 0.5853], ["O", 0.6662, 0.9271, 0.3245], ["Al", 0.6942, 0.8572, 0.7279], ["O", 0.0649, 0.4834, 0.3594], ["O", 0.2441, 0.7917, 0.8548], ["Al", 0.255, 0.8138, 0.2531], ["N", 0.7203, 0.7124, 0.7467], ["Al", 0.837, 0.5672, 0.4037], ["Al", 0.7363, 0.2465, 0.7145], ["O", 0.2928, 0.4007, 0.6786], ["O", 0.587, 0.1401, 0.2964], ["Al", 0.6706, 0.9222, 0.3917], ["Al", 0.9126, 0.4448, 0.3334], ["Al", 0.3888, 0.6731, 0.7426], ["Al", 0.0821, 0.5262, 0.5708], ["O", 0.6708, 0.4841, 0.4287], ["O", 0.9759, 0.1875, 0.4738], ["Al", 0.5874, 0.033, 0.4643], ["N", 0.8959, 0.6883, 0.6829], ["O", 0.7174, 0.7816, 0.5597], ["Al", 0.8778, 0.8079, 0.5396], ["O", 0.0238, 0.5377, 0.7133], ["O", 0.7538, 0.3842, 0.6714], ["Al", 0.2771, 0.2392, 0.6684], ["O", 0.4577, 0.9149, 0.6523], ["O", 0.3026, 0.5673, 0.8669], ["Al", 0.7642, 0.6006, 0.2964], ["O", 0.9326, 0.9216, 0.4863], ["Al", 0.3953, 0.6979, 0.2604], ["O", 0.1694, 0.7863, 0.6713], ["O", 0.5943, 0.0425, 0.3952], ["N", 0.8765, 0.2314, 0.6865], ["O", 0.4821, 0.2461, 0.8162], ["O", 0.7476, 0.0253, 0.2441], ["O", 0.3196, 0.3657, 0.4871], ["O", 0.1767, 0.2191, 0.3794], ["O", 0.5337, 0.8465, 0.7418], ["O", 0.5763, 0.1393, 0.5796], ["Al", 0.7046, 0.3108, 0.2831], ["O", 0.7961, 0.5503, 0.7925], ["N", 0.556, 0.1475, 0.7227], ["Al", 0.1984, 0.9359, 0.5517], ["N", 0.4172, 0.5407, 0.767], ["O", 0.2537, 0.6377, 0.5917], ["N", 0.1359, 0.8459, 0.493], ["Al", 0.5746, 0.3775, 0.8595], ["O", 0.6744, 0.1982, 0.4839], ["Al", 0.0211, 0.0602, 0.3615], ["Al", 0.5815, 0.1767, 0.3669], ["Al", 0.5363, 0.4075, 0.3823], ["Al", 0.6004, 0.3867, 0.6712], ["H", 0.0603, 0.3294, 0.1992], ["H", 0.2335, 0.9675, 0.1991], ["H", 0.0618, 0.1362, 0.278], ["H", 0.1657, 0.5735, 0.2202], ["H", 0.3992, 0.3095, 0.9291], ["H", 0.0265, 0.7003, 0.8102], ["H", 0.7556, 0.3596, 0.9021], ["H", 0.2566, 0.8217, 0.8895]]}, "structure_after_r2scan": {"lattice_angstrom": [[11.46, 0.0, 0.0], [-5.73, 9.924, 0.0], [0.0, 0.0, 26.366]], "sites_fractional": [["Mo", 0.0838, 0.6227, 0.0577], ["Se", 0.7508, 0.2888, 0.9956], ["Se", 0.7516, 0.2882, 0.1215], ["Mo", 0.2495, 0.9556, 0.0575], ["Se", 0.917, 0.6222, 0.995], ["Se", 0.9184, 0.6234, 0.1216], ["Mo", 0.0829, 0.1213, 0.0573], ["Se", 0.7505, 0.7882, 0.9947], ["Se", 0.7508, 0.7899, 0.1212], ["Mo", 0.2516, 0.4569, 0.0581], ["Se", 0.9165, 0.1217, 0.9942], ["Se", 0.9155, 0.1192, 0.1199], ["Mo", 0.4167, 0.7885, 0.0577], ["Se", 0.0847, 0.4559, 0.9947], ["Se", 0.0839, 0.4561, 0.1204], ["Mo", 0.4183, 0.2896, 0.058], ["Se", 0.0829, 0.9548, 0.9943], ["Se", 0.0835, 0.9562, 0.1209], ["Mo", 0.5843, 0.6229, 0.0583], ["Se", 0.2503, 0.29, 0.9953], ["Se", 0.2502, 0.2882, 0.1207], ["Mo", 0.7496, 0.9548, 0.0572], ["Se", 0.418, 0.6224, 0.9948], ["Se", 0.4178, 0.6232, 0.1213], ["Mo", 0.5839, 0.1213, 0.0584], ["Se", 0.2501, 0.7888, 0.9944], ["Se", 0.2505, 0.7901, 0.1202], ["Mo", 0.752, 0.4562, 0.0588], ["Se", 0.4178, 0.1211, 0.9956], ["Se", 0.4168, 0.1222, 0.1209], ["Mo", 0.9173, 0.789, 0.058], ["Se", 0.5873, 0.4581, 0.9959], ["Se", 0.5844, 0.456, 0.1216], ["Mo", 0.9179, 0.288, 0.0578], ["Se", 0.5829, 0.9554, 0.9946], ["Se", 0.5833, 0.954, 0.1211], ["O", 0.5823, 0.4153, 0.7351], ["N", 0.1982, 0.72, 0.4087], ["Al", 0.165, 0.72, 0.7332], ["O", 0.6213, 0.6447, 0.4822], ["O", 0.431, 0.2852, 0.8992], ["O", 0.7287, 0.461, 0.2568], ["Al", 0.5282, 0.463, 0.5937], ["Al", 0.4826, 0.9699, 0.7195], ["Al", 0.3238, 0.2023, 0.8418], ["O", 0.878, 0.0085, 0.3924], ["Al", 0.3056, 0.7745, 0.6344], ["Al", 0.4829, 0.2374, 0.751], ["N", 0.913, 0.614, 0.3366], ["O", 0.2332, 0.0336, 0.8384], ["N", 0.6109, 0.3934, 0.544], ["Al", 0.7268, 0.2919, 0.5416], ["Al", 0.8804, 0.03, 0.4605], ["N", 0.0669, 0.7705, 0.7794], ["O", 0.0305, 0.5292, 0.842], ["O", 0.321, 0.8976, 0.583], ["Al", 0.9395, 0.2789, 0.621], ["Al", 0.0771, 0.9234, 0.4461], ["Al", 0.2808, 0.5193, 0.6379], ["O", 0.3267, 0.9046, 0.7531], ["N", 0.1057, 0.1294, 0.6649], ["O", 0.0964, 0.5937, 0.5064], ["N", 0.0427, 0.9002, 0.5859], ["O", 0.3568, 0.6268, 0.3236], ["O", 0.8741, 0.317, 0.2788], ["N", 0.6942, 0.9448, 0.4646], ["N", 0.1194, 0.9639, 0.3721], ["O", 0.6531, 0.549, 0.641], ["O", 0.4299, 0.4799, 0.396], ["Al", 0.9075, 0.1859, 0.2588], ["O", 0.4283, 0.678, 0.4881], ["Al", 0.614, 0.8031, 0.51], ["O", 0.8172, 0.7747, 0.2788], ["Al", 0.0971, 0.5387, 0.4373], ["O", 0.3343, 0.6632, 0.6799], ["N", 0.4518, 0.2956, 0.6319], ["O", 0.0967, 0.4281, 0.6294], ["Al", 0.2844, 0.3672, 0.7499], ["Al", 0.4967, 0.624, 0.4386], ["Al", 0.3916, 0.5021, 0.8355], ["Al", 0.0031, 0.6702, 0.4837], ["Al", 0.6095, 0.0033, 0.2813], ["O", 0.8566, 0.0065, 0.7359], ["O", 0.1566, 0.1786, 0.5508], ["O", 0.0053, 0.6139, 0.6073], ["Al", 0.2557, 0.3661, 0.4222], ["Al", 0.2797, 0.1305, 0.3888], ["Al", 0.7483, 0.6935, 0.6778], ["O", 0.6797, 0.7987, 0.6613], ["O", 0.6134, 0.5432, 0.3315], ["O", 0.2494, 0.6538, 0.7736], ["Al", 0.5165, 0.6297, 0.3349], ["N", 0.2615, 0.6691, 0.2238], ["O", 0.2861, 0.3255, 0.8224], ["Al", 0.5014, 0.9725, 0.5885], ["Al", 0.2777, 0.2047, 0.506], ["O", 0.929, 0.5138, 0.4395], ["O", 0.9615, 0.7452, 0.4238], ["Al", 0.0014, 0.3797, 0.7322], ["Al", 0.6836, 0.5333, 0.4952], ["O", 0.1584, 0.4237, 0.5388], ["Al", 0.9211, 0.5424, 0.6662], ["Al", 0.8705, 0.459, 0.8173], ["O", 0.8521, 0.3386, 0.7708], ["Al", 0.4876, 0.2247, 0.5758], ["O", 0.8859, 0.3532, 0.5714], ["Al", 0.6002, 0.5571, 0.7729], ["Al", 0.0532, 0.0739, 0.602], ["O", 0.2237, 0.1003, 0.4536], ["O", 0.2335, 0.9385, 0.2289], ["O", 0.9955, 0.1162, 0.299], ["O", 0.3274, 0.2313, 0.7344], ["N", 0.4619, 0.2305, 0.3772], ["Al", 0.7293, 0.8581, 0.274], ["O", 0.8552, 0.6524, 0.5159], ["O", 0.2102, 0.4825, 0.4334], ["Al", 0.2052, 0.6205, 0.8394], ["O", 0.4491, 0.8781, 0.2642], ["O", 0.5621, 0.5175, 0.8416], ["Al", 0.9878, 0.1474, 0.7084], ["Al", 0.0422, 0.7792, 0.6349], ["Al", 0.5924, 0.7486, 0.6036], ["O", 0.5589, 0.8619, 0.5674], ["O", 0.5615, 0.7101, 0.2693], ["Al", 0.081, 0.7783, 0.3613], ["Al", 0.8902, 0.7051, 0.756], ["Al", 0.2224, 0.6459, 0.3499], ["O", 0.0413, 0.2541, 0.2173], ["O", 0.576, 0.742, 0.3886], ["O", 0.3414, 0.1188, 0.5424], ["O", 0.7392, 0.3893, 0.8702], ["O", 0.7433, 0.3454, 0.3504], ["Al", 0.3312, 0.5413, 0.5316], ["Al", 0.0559, 0.2503, 0.5317], ["O", 0.4417, 0.9473, 0.4796], ["O", 0.1026, 0.3079, 0.7474], ["N", 0.4461, 0.5655, 0.5877], ["Al", 0.2829, 0.827, 0.463], ["Al", 0.2307, 0.9033, 0.8066], ["O", 0.1924, 0.7644, 0.3131], ["O", 0.9463, 0.151, 0.5839], ["O", 0.6786, 0.9326, 0.3238], ["Al", 0.7056, 0.8637, 0.7288], ["O", 0.0738, 0.487, 0.3557], ["O", 0.2547, 0.7979, 0.8546], ["Al", 0.2676, 0.8202, 0.2529], ["N", 0.7312, 0.7187, 0.7472], ["Al", 0.8469, 0.5773, 0.4019], ["Al", 0.7478, 0.2528, 0.7149], ["O", 0.3042, 0.4066, 0.679], ["O", 0.5966, 0.1463, 0.294], ["Al", 0.6845, 0.9294, 0.3911], ["Al", 0.9217, 0.4522, 0.332], ["Al", 0.3994, 0.6789, 0.7425], ["Al", 0.0848, 0.5263, 0.5709], ["O", 0.6811, 0.4927, 0.4277], ["O", 0.9941, 0.1961, 0.4723], ["Al", 0.609, 0.0503, 0.4622], ["N", 0.9085, 0.6964, 0.6835], ["O", 0.7323, 0.7929, 0.5591], ["Al", 0.8917, 0.816, 0.5392], ["O", 0.0349, 0.5439, 0.7134], ["O", 0.7644, 0.3908, 0.6721], ["Al", 0.2878, 0.245, 0.6685], ["O", 0.4702, 0.921, 0.6537], ["O", 0.312, 0.573, 0.8671], ["Al", 0.7747, 0.6073, 0.2943], ["O", 0.9462, 0.9291, 0.4856], ["Al", 0.4055, 0.703, 0.261], ["O", 0.183, 0.7926, 0.6702], ["O", 0.6157, 0.0574, 0.393], ["N", 0.8879, 0.2372, 0.6867], ["O", 0.4885, 0.2491, 0.8168], ["O", 0.7555, 0.0277, 0.2425], ["O", 0.3296, 0.3688, 0.4845], ["O", 0.188, 0.2261, 0.379], ["O", 0.5442, 0.8521, 0.7425], ["O", 0.5916, 0.1507, 0.5804], ["Al", 0.7153, 0.3168, 0.2802], ["O", 0.8065, 0.557, 0.7933], ["N", 0.5676, 0.1538, 0.7235], ["Al", 0.2142, 0.942, 0.5508], ["N", 0.4275, 0.5461, 0.7671], ["O", 0.2647, 0.6413, 0.5891], ["N", 0.149, 0.8502, 0.4918], ["Al", 0.5808, 0.3808, 0.8598], ["O", 0.6952, 0.2124, 0.4845], ["Al", 0.0334, 0.0679, 0.3603], ["Al", 0.5927, 0.1854, 0.3646], ["Al", 0.5469, 0.4153, 0.3814], ["Al", 0.611, 0.3929, 0.6716], ["H", 0.0796, 0.3453, 0.2057], ["H", 0.2945, 0.0104, 0.2073], ["H", 0.0743, 0.1492, 0.2771], ["H", 0.177, 0.5805, 0.2169], ["H", 0.4028, 0.3141, 0.9288], ["H", 0.0385, 0.7052, 0.8095], ["H", 0.7545, 0.349, 0.8998], ["H", 0.2616, 0.8259, 0.8894]]}, "definitions": "The barrier for holes is the channel's valence edge less the insulator's, and that for electrons is the insulator's conduction edge less the channel's. By our own rule, the glass's valence edge passes over one filled level for every 20 anions, which in oxides usually puts it 0.2 to 0.7 eV under the highest, and with nitrogen can put it further. Its conduction edge passes over up to as many empty levels that are spread over fewer than ten atoms.", "run_times": ["r²SCAN and HSE06 on the channel in our DFT code, 2 runs (3 to 12 atoms): 10 to 58 s each on 16 vCPUs (AMD EPYC).", "melt, quench and vibrations of the glass with PET-MAD, 6 runs (130 atoms): 1,934 to 3,005 s each on 4 vCPUs (AMD EPYC).", "r²SCAN relaxation of the glass in our DFT code, 6 runs (130 atoms): 76 to 394 s each on 16 vCPUs (AMD EPYC, Intel Xeon).", "levels of the glass in our DFT code, once with HSE06 and twice with dielectric-dependent PBE0, 6 runs (130 atoms): 138 to 437 s each on 16 vCPUs (AMD EPYC, Intel Xeon).", "melt and quench of the film with PET-MAD, 16 runs (163 atoms): 1,079 to 4,240 s each on 4 vCPUs (AMD EPYC, Intel Xeon).", "relaxation of the sheet on the film with PET-MAD and D3, 16 runs (199 atoms): 405 to 854 s each on 4 vCPUs (AMD EPYC, Intel Xeon).", "r²SCAN+rVV10 relaxation of the stack in our DFT code, 16 runs (199 atoms): 70 to 123 s each on 16 vCPUs (AMD EPYC)."]}